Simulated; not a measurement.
{"formula": "Ag3MoBr6Cl2", "space_group": "C2/m", "property": "orbital make-up of the electronic states", "method": {"name": "r²SCAN+U+rVV10 (U = 2.7 eV on Mo), with Löwdin's projections of the states", "program": "our DFT code", "known_error": "In our tests on eleven compounds of Cr to Ni, VASP's U, which acts on other orbitals than our DFT code's, gave the d states 1 to 9 points more of the valence edge, in one made the lowest empty state another band's, and moved the d states' centre up by up to 0.4 eV and the anion's p down by up to 0.6 in the five where those were compared, while another choice of orbitals often changes a share by 10 to 60% of itself."}, "notes": ["Our DFT code projects the states on free atoms' orbitals, made orthogonal by Löwdin's method, and our own script averages over energy, so counts and shares are approximate.", "A shell's centre is the mean energy of the middle 80% of its filled states, over all its element's atoms, and its marks are the means around their 10% and 90% points. Its count includes its share of the bonds, so a formally empty shell has one too.", "Energies are from the Fermi level, and states are counted down to −12 eV, or −17 for Mo 4d, Br 4p and Cl 3p. A shell may have gaps between its marks, so its centre is a mean and needn't be a level. Weight in a distant band can pull a mark far out, and the centre too.", "The U lowers the filled states of the shell that it acts on and raises the empty ones, so these figures depend on its size.", "Densities of states are of both spins, and are converged to about 5%, except beside narrow peaks and in dips. Those at the Fermi level are averaged over about 0.1 eV, so beside a steep edge they take in its tail.", "The rest of the states lies in shells that aren't named, such as most elements' outer s, or in no orbital, as between the atoms. Most metals' empty p shells aren't projected on, so their neighbours' counts and shares take in part of that weight.", "These states are calculated without spin–orbit coupling, which would split Br 4p.", "The remaining notes are on the crystal's structure and ground state.", "r²SCAN+U+rVV10 can choose the wrong magnetic order, or give one to a crystal that really has none."], "caution": "The crystal's structure or ground state is in some doubt; see the notes after the results.", "structure": {"cell": {"a": 13.482, "b": 7.608, "c": 6.158, "beta": 99.06}, "sites": [["Ag", "2a", 0, 0, 0], ["Ag", "4f", 0.25, 0.25, 0.5], ["Mo", "2d", 0, 0.5, 0.5], ["Br", "4i", 0.363, 0, 0.7535], ["Br", "8j", 0.0957, 0.2543, 0.7471], ["Cl", "4i", 0.1614, 0, 0.261]], "relaxed_in": "r²SCAN+U+rVV10 (U = 2.7 eV on Mo)", "starting_structure": "a calculated one from the Alexandria database"}, "values": {"filled_shells": {"Ag 4d": {"electrons_per_atom": 9.7, "centre_eV": -3.01, "lower_mark_eV": -4.4, "upper_mark_eV": -1.2}, "Mo 4d": {"electrons_per_atom": 4.6, "centre_eV": -3.01, "lower_mark_eV": -6.0, "upper_mark_eV": -0.8}, "Br 4p": {"electrons_per_atom": 5.4, "centre_eV": -2.45, "lower_mark_eV": -4.3, "upper_mark_eV": -0.6}, "Cl 3p": {"electrons_per_atom": 5.5, "centre_eV": -2.85, "lower_mark_eV": -4.9, "upper_mark_eV": -0.8}}, "states_at_the_fermi_level_per_eV_per_atom": 0.68, "mean_states_per_eV_per_atom_in_ranges_from_the_fermi_level": {"−1.5 to 0 eV": 0.95, "−0.3 to 0 eV": 0.77, "0 to 0.3 eV": 0.46, "0 to 1.5 eV": 0.11}, "shares_at_the_fermi_level_percent": {"Br 4p": 52, "Ag 4d": 29, "Cl 3p": 15, "Mo 4d": 4, "the rest": 2}, "states_at_the_fermi_level_per_eV_per_atom_of_its_element": {"Ag 4d": 0.78, "Mo 4d": 0.3, "Br 4p": 0.71, "Cl 3p": 0.6}}, "ground_state": {"method": "r²SCAN+U+rVV10", "program": "our DFT code", "energy_above_hull_meV_per_atom": 69, "magnetic_order": "ferromagnetic"}, "notes_on_the_results": {"notes": ["Within 1.5 eV of the Fermi level the density of states, per eV and atom and averaged over about 0.1 eV, is highest (1.15) at −0.90 eV. Within 1.5 eV of the Fermi level it is lowest (0.000) at the upper end of that range.", "The remaining notes are on the crystal's structure and ground state.", "The electrons with a U may settle in several states, and this is the lowest that a search found in this cell.", "The crystal comes out as a metal with its U, which suits insulators: a U favours moments, and an order of charges or orbitals that would open a gap can be missed."]}, "run_times": {"this_property": ["Our DFT code, r²SCAN+U+rVV10 single point with density of states (12 atoms, 6×6×6 k-mesh, 1,100-point k-mesh for the density of states, spin-polarised): 2.9 min on 16 vCPUs (Intel Xeon)."]}}